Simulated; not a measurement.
{"material": "amorphous SiO₂/largely crystalline HfO₂ with an oxide layer of 75% Sc and 25% La", "family": "dipole layers between amorphous silica and largely crystalline hafnia", "design": {"dopant": "La", "codopant": "Sc", "share": 75}, "added_cations_1e14_per_cm2": {"La": 1.81, "Sc": 5.44}, "method": "Learned potentials made this structure. NEP89 quenched the two films, and PET-MAD relaxed them, and then, with every mass set to 25 u, melted the middle of the stack at 5000 K, held it at 3200 K for 4.5 ps, cooled it to 1400 K in 9 ps and then to 100 K, and relaxed it. r²SCAN at 500 eV (PAW, Γ point, dipole correction) then relaxed it for up to 12 steps, towards 0.12 eV/Å. Atoms tagged 0 stayed where the potentials put them, and those tagged 2 moved as one body. The undoped stacks' and crystalline oxides' values were calculated beforehand in the DFT code, with the same PAW files. A threshold shift is the vacuum step of a blank, which is the same stack with a layer of HfO₂, less this stack's.", "check_against_measurements": "This method missed its check: for six elements, differences between mean shifts were 0.32 V off, where 0.25 was allowed and predicting no change gives 0.44. That supports a large change's direction, and not its size. The other quantities are unchecked. Measured with Sc alone, in other stacks: −0.05 V for a whole film of its oxide, with fixed charge taken out (Adachi et al., ECS Transactions 11(4), 157, 2007).", "limits": "There is no silicon channel, gate metal or fixed charge, and the layer was put at the interface by hand. The potentials have no explicit long-range electrostatics. PET-MAD's energies favour large dipoles more than r²SCAN's do, so it probably exaggerates differences between layers. The slab's free faces can set its gap. The melt's height is fixed by an assumed volume for each oxide, which the added thickness mostly repeats.", "note": "This is one small glass. Its step scatters from glass to glass by 0.6 to 1.2 V, depending on the layer, so only the mean of many is a prediction. A state's shares are as the DFT code divides it among the atoms, and another division would give other shares.", "zero_of_the_shifts": "The blank only adds HfO₂ to HfO₂, which should shift nothing, yet its vacuum step lies 0.26 ± 0.05 V from that of the stack with no layer, for an unknown cause. So the zero of these shifts is unsure by about that much, and those from the blank were mostly more negative than the measured ones.", "threshold_shift_of_all_cells_V": {"mean": -0.344, "standard_error": 0.061, "cells": 128, "mean_from_the_stack_with_no_layer": -0.079}, "r2SCAN": {"vacuum_step_hafnia_less_silica_eV": 0.427, "slab_gap_eV": 3.701, "highest_filled_state_shares": {"Si": 0.0, "O": 0.94, "Hf": 0.05, "Sc": 0.0, "La": 0.0}, "lowest_empty_state_shares": {"Si": 0.26, "O": 0.69, "Hf": 0.0, "Sc": 0.03, "La": 0.01}, "threshold_shift_V": -1.389, "largest_force_left_eV_per_angstrom": 0.094, "dopants": {"La": {"effective_coordination_number": 5.05, "oxygen_bond_angstrom": 2.432, "share_of_its_oxygens_on_Si": 0.83, "share_of_its_oxygens_on_Hf": 0.25}, "Sc": {"effective_coordination_number": 4.83, "oxygen_bond_angstrom": 2.068, "share_of_its_oxygens_on_Si": 0.46, "share_of_its_oxygens_on_Hf": 0.64}}, "Si_O_Si_bridges": 38, "oxygens_on_one_Si": 19, "O_O_bonds": 0}, "structure_from_the_learned_potentials": {"cell_angstrom": [10.5, 10.5, 29.0], "elements": "Si O Si O O Si Si O Si O O O O Si O Si O O O O Si O Si O O Si Si Si O O O O Si O O Si O O O Si O O O Si O Si O O O O O O O Si Si O O O O O O O Si Si Si O Si O O Si O O Hf Hf Hf Hf Hf O O O Hf Hf O Hf Hf O O O O O O Hf O O O O O O Hf Hf O Hf O O O O O O Hf O O O Hf O Hf O Hf Hf O O O O O Hf O Hf O O O O O Hf Hf O Hf Hf O O O O O O O O O O Sc O O O O Sc Sc Sc La O O La O Sc O Sc O O", "tags": "11110010100100000000010111100001010100101010001010110011000111111111001122212222211122112112121211111212111212122212112122121212122112212111212211111111111111111111", "positions_angstrom": [[6.912, 4.605, 9.183], [7.846, 1.72, 13.355], [1.265, 1.468, 13.977], [0.403, 9.64, 10.554], [0.617, 8.298, 5.874], [5.634, 7.336, 8.555], [5.571, 4.041, 13.567], [6.863, 6.361, 9.004], [0.317, 9.927, 12.126], [8.092, 10.269, 7.95], [0.619, 5.64, 6.01], [5.023, 7.948, 9.901], [3.835, 1.949, 5.384], [0.667, 4.243, 6.84], [4.625, 6.351, 7.729], [8.202, 0.136, 6.356], [4.425, 3.103, 7.625], [7.179, 9.641, 5.544], [0.771, 4.534, 8.438], [8.822, 2.155, 8.585], [4.677, 1.736, 8.464], [5.632, 4.077, 9.932], [8.435, 2.931, 7.218], [4.443, 9.845, 11.901], [8.15, 4.734, 10.221], [4.635, 3.191, 10.945], [8.621, 1.331, 11.979], [1.352, 7.004, 6.47], [7.817, 1.752, 6.233], [5.42, 7.312, 5.382], [9.778, 3.491, 6.518], [7.841, 7.104, 11.509], [3.579, 0.453, 6.027], [2.308, 4.319, 15.945], [2.006, 3.444, 6.407], [3.908, 8.81, 10.82], [9.753, 10.49, 5.876], [1.272, 7.04, 8.103], [9.852, 6.97, 14.585], [5.799, 8.831, 5.949], [1.543, 1.277, 9.456], [2.869, 7.014, 5.921], [4.952, 3.845, 15.033], [7.788, 0.97, 8.999], [6.238, 1.427, 8.788], [0.658, 9.84, 6.372], [9.641, 6.674, 9.401], [2.009, 0.063, 5.817], [1.31, 5.723, 10.62], [0.725, 9.852, 7.981], [7.905, 0.79, 10.597], [10.358, 4.39, 15.04], [3.978, 0.544, 7.605], [3.627, 3.347, 6.23], [0.358, 8.213, 14.558], [2.84, 9.387, 9.703], [5.976, 8.555, 7.542], [4.214, 4.76, 5.631], [7.401, 4.099, 7.741], [1.775, 8.078, 15.324], [3.241, 7.692, 11.813], [4.17, 1.946, 9.999], [8.322, 6.362, 10.234], [0.668, 6.046, 9.218], [1.443, 4.35, 14.601], [7.167, 4.472, 13.701], [1.449, 10.188, 9.401], [0.781, 8.669, 13.015], [4.566, 9.791, 5.466], [4.319, 6.324, 6.126], [1.864, 5.544, 13.616], [3.272, 4.0, 11.154], [6.816, 4.347, 22.086], [9.404, 2.594, 23.184], [4.153, 9.596, 23.177], [4.994, 6.302, 19.371], [9.406, 9.594, 23.182], [8.257, 0.847, 23.61], [5.407, 6.095, 21.601], [2.686, 6.096, 21.797], [1.57, 4.347, 22.088], [7.475, 4.316, 18.229], [3.897, 3.379, 18.373], [0.27, 2.447, 19.448], [9.403, 6.093, 23.184], [5.447, 4.35, 23.561], [1.513, 9.576, 17.768], [0.976, 4.383, 19.862], [0.197, 7.849, 23.55], [6.484, 2.5, 17.963], [2.079, 0.517, 15.008], [1.57, 7.847, 22.081], [9.402, 9.883, 17.79], [8.256, 4.347, 23.612], [9.68, 2.467, 11.643], [0.196, 4.342, 23.558], [8.169, 4.45, 16.311], [0.586, 1.857, 17.566], [9.496, 6.012, 16.307], [4.056, 4.495, 16.821], [5.855, 5.611, 17.675], [6.819, 7.842, 22.082], [6.599, 9.971, 14.992], [2.683, 2.599, 21.8], [6.546, 7.69, 19.852], [10.3, 1.579, 14.644], [8.826, 5.869, 18.515], [0.158, 2.589, 21.602], [5.163, 2.363, 19.477], [7.937, 6.093, 21.79], [9.513, 8.027, 19.767], [5.404, 2.605, 21.601], [6.82, 0.847, 22.082], [2.683, 9.597, 21.789], [0.513, 0.248, 16.506], [5.446, 0.848, 23.549], [6.204, 8.44, 16.052], [5.315, 9.64, 19.472], [8.257, 7.84, 23.61], [4.227, 8.515, 16.316], [7.932, 2.598, 21.796], [3.006, 7.85, 23.607], [8.884, 2.987, 18.791], [4.154, 2.598, 23.187], [1.467, 7.809, 19.914], [1.567, 0.846, 22.083], [1.431, 0.846, 20.033], [3.006, 0.845, 23.608], [5.808, 7.536, 14.297], [0.155, 9.598, 21.597], [5.447, 7.847, 23.553], [0.259, 9.678, 19.468], [8.081, 1.045, 18.292], [3.006, 4.35, 23.618], [4.155, 6.097, 23.186], [0.193, 6.286, 19.446], [5.406, 9.592, 21.594], [6.697, 0.824, 19.946], [6.68, 9.573, 17.918], [6.295, 4.403, 19.948], [0.162, 6.092, 21.604], [8.39, 1.463, 16.227], [0.197, 0.842, 23.556], [7.929, 9.594, 21.8], [9.441, 0.802, 19.779], [5.336, 2.889, 12.377], [8.704, 3.109, 14.901], [4.107, 8.113, 19.1], [0.581, 6.586, 17.445], [1.302, 0.714, 12.493], [1.747, 2.985, 13.658], [8.098, 8.05, 18.481], [2.925, 5.791, 12.049], [2.581, 7.84, 17.423], [3.63, 9.049, 13.998], [4.175, 0.683, 19.265], [9.301, 10.382, 12.527], [1.123, 3.008, 10.713], [4.991, 5.401, 12.774], [6.748, 6.4, 13.107], [3.394, 6.015, 17.999], [8.36, 0.185, 14.663], [9.993, 9.479, 15.144], [7.951, 7.421, 16.54]]}, "structure_after_r2SCAN": {"cell_angstrom": [10.5, 10.5, 29.0], "elements": "Si O Si O O Si Si O Si O O O O Si O Si O O O O Si O Si O O Si Si Si O O O O Si O O Si O O O Si O O O Si O Si O O O O O O O Si Si O O O O O O O Si Si Si O Si O O Si O O Hf Hf Hf Hf Hf O O O Hf Hf O Hf Hf O O O O O O Hf O O O O O O Hf Hf O Hf O O O O O O Hf O O O Hf O Hf O Hf Hf O O O O O Hf O Hf O O O O O Hf Hf O Hf Hf O O O O O O O O O O Sc O O O O Sc Sc Sc La O O La O Sc O Sc O O", "tags": "11110010100100000000010111100001010100101010001010110011000111111111001122212222211122112112121211111212111212122212112122121212122112212111212211111111111111111111", "positions_angstrom": [[6.92, 4.605, 9.186], [7.763, 1.663, 13.265], [1.228, 1.446, 13.844], [0.357, 9.644, 10.456], [0.617, 8.298, 5.874], [5.634, 7.336, 8.555], [5.554, 4.024, 13.441], [6.863, 6.361, 9.004], [0.27, 9.889, 12.028], [8.092, 10.269, 7.95], [0.619, 5.64, 6.01], [5.011, 7.95, 9.885], [3.835, 1.949, 5.384], [0.667, 4.243, 6.84], [4.625, 6.351, 7.729], [8.202, 0.136, 6.356], [4.425, 3.103, 7.625], [7.179, 9.641, 5.544], [0.771, 4.534, 8.438], [8.822, 2.155, 8.585], [4.677, 1.736, 8.464], [5.634, 4.06, 9.892], [8.435, 2.931, 7.218], [4.496, 9.904, 11.813], [8.144, 4.749, 10.234], [4.599, 3.202, 10.885], [8.58, 1.29, 11.924], [1.352, 7.004, 6.47], [7.817, 1.752, 6.233], [5.42, 7.312, 5.382], [9.778, 3.491, 6.518], [7.855, 7.157, 11.467], [3.579, 0.453, 6.027], [2.251, 4.202, 15.792], [2.006, 3.444, 6.407], [3.908, 8.854, 10.783], [9.753, 10.49, 5.876], [1.272, 7.04, 8.103], [9.845, 6.913, 14.412], [5.799, 8.831, 5.949], [1.533, 1.312, 9.418], [2.869, 7.014, 5.921], [4.913, 3.839, 14.888], [7.788, 0.97, 8.999], [6.238, 1.427, 8.788], [0.658, 9.84, 6.372], [9.624, 6.654, 9.343], [2.009, 0.063, 5.817], [1.287, 5.751, 10.614], [0.725, 9.852, 7.981], [7.858, 0.726, 10.571], [10.317, 4.342, 14.835], [3.978, 0.544, 7.605], [3.627, 3.347, 6.23], [0.335, 8.169, 14.4], [2.84, 9.425, 9.668], [5.976, 8.555, 7.542], [4.214, 4.76, 5.631], [7.401, 4.099, 7.741], [1.754, 8.1, 15.162], [3.226, 7.762, 11.781], [4.141, 1.934, 9.976], [8.325, 6.376, 10.215], [0.657, 6.048, 9.209], [1.406, 4.311, 14.446], [7.15, 4.431, 13.547], [1.448, 10.224, 9.38], [0.716, 8.593, 12.848], [4.566, 9.791, 5.466], [4.319, 6.324, 6.126], [1.88, 5.52, 13.513], [3.258, 4.052, 11.032], [6.734, 4.266, 21.853], [9.322, 2.513, 22.952], [4.071, 9.515, 22.944], [4.936, 6.225, 19.178], [9.324, 9.513, 22.949], [8.175, 0.766, 23.377], [5.325, 6.014, 21.368], [2.603, 6.015, 21.564], [1.488, 4.266, 21.856], [7.412, 4.236, 18.014], [3.828, 3.38, 18.246], [0.192, 2.378, 19.227], [9.321, 6.012, 22.951], [5.365, 4.269, 23.328], [1.472, 9.547, 17.596], [0.913, 4.302, 19.634], [0.115, 7.768, 23.318], [6.41, 2.433, 17.736], [2.073, 0.532, 14.873], [1.488, 7.766, 21.848], [9.362, 9.815, 17.579], [8.173, 4.266, 23.38], [9.626, 2.427, 11.57], [0.114, 4.261, 23.325], [8.123, 4.379, 16.112], [0.514, 1.83, 17.338], [9.451, 5.942, 16.114], [3.99, 4.454, 16.669], [5.792, 5.56, 17.458], [6.737, 7.761, 21.849], [6.49, 9.883, 14.816], [2.601, 2.518, 21.568], [6.483, 7.606, 19.625], [10.259, 1.537, 14.481], [8.784, 5.778, 18.298], [0.076, 2.508, 21.37], [5.097, 2.289, 19.254], [7.855, 6.012, 21.558], [9.456, 7.933, 19.561], [5.322, 2.524, 21.368], [6.738, 0.766, 21.85], [2.6, 9.516, 21.556], [0.461, 0.192, 16.345], [5.364, 0.767, 23.316], [6.148, 8.361, 15.916], [5.242, 9.576, 19.246], [8.175, 7.759, 23.377], [4.186, 8.515, 16.201], [7.85, 2.518, 21.563], [2.924, 7.77, 23.375], [8.809, 2.908, 18.578], [4.071, 2.517, 22.954], [1.412, 7.728, 19.661], [1.485, 0.766, 21.85], [1.352, 0.773, 19.798], [2.924, 0.764, 23.375], [5.716, 7.46, 14.172], [0.073, 9.517, 21.364], [5.365, 7.766, 23.321], [0.19, 9.601, 19.262], [8.004, 0.965, 18.101], [2.924, 4.269, 23.385], [4.073, 6.016, 22.954], [0.145, 6.196, 19.222], [5.324, 9.512, 21.361], [6.62, 0.747, 19.724], [6.655, 9.5, 17.719], [6.233, 4.331, 19.719], [0.08, 6.011, 21.371], [8.327, 1.383, 16.044], [0.115, 0.761, 23.324], [7.847, 9.513, 21.567], [9.365, 0.724, 19.572], [5.272, 2.844, 12.305], [8.67, 3.034, 14.743], [4.043, 8.039, 18.933], [0.532, 6.54, 17.223], [1.269, 0.664, 12.38], [1.695, 2.959, 13.466], [8.05, 7.95, 18.291], [2.951, 5.841, 11.971], [2.523, 7.812, 17.285], [3.656, 9.184, 13.934], [4.127, 0.612, 18.96], [9.261, 10.342, 12.444], [1.108, 3.018, 10.729], [5.005, 5.379, 12.616], [6.75, 6.382, 13.025], [3.328, 5.98, 17.791], [8.27, 0.094, 14.528], [9.95, 9.43, 14.963], [7.907, 7.343, 16.322]]}, "run_times": ["melt and quench of 2 cells with the learned potential PET-MAD, 64 runs (164 atoms): 1,986 to 5,424 s each on 4 vCPUs (AMD EPYC, Intel Xeon).", "r²SCAN relaxation, 128 runs (164 atoms): 110 to 802 s each on 16 vCPUs (AMD EPYC, Intel Xeon).", "HSE06 single point, 4 runs (164 atoms): 373 to 626 s each on 16 vCPUs (AMD EPYC, Intel Xeon)."]}